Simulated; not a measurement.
{"formula": "MoCrMn4", "space_group": "F-43m", "property": "optical response and colour of a metal", "method": {"name": "r²SCAN", "program": "dft", "known_error": "In our tests on 21 metals, its reflectance near 633 nm missed the measured one by 4 percentage points in the median, but by 19 to 28 in copper, TiN and AuAl₂, and in an earlier test by 38 in VN."}, "notes": ["The spectrum is that of independent particles, without local fields or spin–orbit coupling. The free electrons' damping isn't calculated, but taken as 0.1 eV. The transitions between bands are smeared by 0.1 eV, and their lifetimes, which would smooth peaks and dips, are left out.", "A reflectance is a flat surface's at normal incidence, and the colour is that of its mirror reflection in daylight. They and ε are means over polarisations. The film is free-standing and has that mean ε, and the sunlight is AM1.5G. The sphere is far smaller than the wavelength, and a value for a range is a mean over photon energy.", "These are the figures of the magnetic order that is given, and can change much with that order. The plasma energy and colour can be far off if the moments are false. Its magnetic order, with its orbitals, has less symmetry than the structure, and so adds to any difference between polarisations. Domains, or warmth, would average that part out.", "The lowest plasmon is taken as the first energy at which ε₁ rises through zero with an ε₂ under 2, or under 5 if that zero is sharp. The strongest peak of energy loss can lie far higher. Over 8 eV ε₁ often grazes zero, so the plasmon can be many eV wide, and another zero could have counted. Its energy hasn't been tested against measurement.", "The remaining notes are on the crystal's structure and ground state.", "r²SCAN puts the magnetic metals Cr, Fe and Co too low in energy beside many of their compounds, so one that has been made can seem unstable, most of all where that element is among its competing phases.", "r²SCAN can give a metal moments that are too large, or that the real one lacks, and can choose the wrong order."], "caution": "The crystal's structure or ground state is in some doubt; see the notes after the results.", "values": {"unscreened_plasma_energy_of_free_electrons_eV": 1.74, "polarisation_of_plasmon_and_onset": "in the direction in which the crystal conducts best", "lowest_plasmon_eV": 9.67, "interband_onset_eV": null, "reflectance_percent": {"450 nm": 57, "550 nm": 57, "633 nm": 57, "650 nm": 57}, "permittivity_at_633_nm": {"ε1": 4.9, "ε2": 28}, "interband_ε2": {"0.5 eV": 71, "0.75 eV": 52, "1 eV": 43, "1.25 eV": 38, "1.5 eV": 33, "2 eV": 28, "3 eV": 21, "5 eV": 10}, "colour_CIELAB": {"L*": 80, "a*": 0, "b*": -1, "C*": 1}, "sunlight_absorbed_by_an_opaque_piece_percent": 41, "daylight_through_a_10_nm_film_percent": 16, "width_of_hyperbolic_range_eV": null, "absorption_of_a_small_sphere_in_water_um2_per_um3": {"400 to 700 nm": 10, "700 to 1350 nm": 3.6}, "mean_interband_ε2_from_800_to_2500_nm": 45}, "structure": {"cell": {"a": 6.916}, "sites": [["Mo", "4a", 0, 0, 0], ["Cr", "4c", 0.25, 0.25, 0.25], ["Mn", "16e", 0.6246, 0.6246, 0.6246]], "relaxed_in": "r²SCAN", "starting_structure": "a calculated one from the Alexandria database"}, "ground_state": {"method": "r²SCAN", "program": "dft", "energy_above_hull_meV_per_atom": 227, "magnetic_order": "antiferromagnetic"}, "notes_on_the_results": {"notes": ["The free electrons' plasma energy is 1.74 eV (2.0 at 10° from a, 1.8 along b and 1.4 at 10° from c). The plasmon is given for light polarised in the direction in which the crystal conducts best. That polarisation's ε₁ first rises through zero at 0.11 eV, but with an ε₂ of 266 that is too damped to count as a plasmon. The lowest zero that is sharp, or has little loss, is the plasmon at 9.67 eV.", "For light polarised in the direction in which the crystal conducts best, the ε₂ of the transitions between bands is already over 1 at 0.3 eV, the lowest energy that is looked at, so no onset is given. A clear window, in which it stays under 1 just above the plasmon, is looked for only where the plasmon lies under 5 eV.", "At 633 nm, depending on the polarisation, the reflectance runs from 54 to 58%, a contrast of 5 points by the unrounded values.", "The absorption of a small sphere of it in water has no strong, clear peak between 0.5 and 5 eV, but rises to 50 μm² per μm³ by 5 eV. The sphere's plasmon needs ε₁ near −3.5 and a small ε₂.", "From 2.19 eV to 2.77 eV, ε₁ is negative for one polarisation and positive for another. But to count as hyperbolic it has to be larger in size than ε₂ in both, and no such range is 0.05 eV wide. Within that stretch it comes nearest at 2.64 eV, where ε is −1.9 + 22i at 14° from c and 2.5 + 28i along b.", "The order of its spins splits polarisations that the structure makes alike, so its contrast between polarisations and any hyperbolic range may owe something to that order, and aren't given as values.", "The remaining notes are on the crystal's structure and ground state.", "In its magnetic order, a distortion strains the crystal by up to 1.4% and shifts atoms by up to 0.09 Å, which is averaged out in the structure that is given."]}, "run_times": {"this_property": ["r²SCAN single point with independent-particle optics (12 atoms, 500 k-points, 202 bands, k·p interpolation between the k-points, spin-polarised): 6.1 min on 16 vCPUs (Intel Xeon)."]}}